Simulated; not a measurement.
{"material": "amorphous SiO₂/largely crystalline HfO₂ with an oxide layer of 75% Ba and 25% Dy", "family": "dipole layers between amorphous silica and largely crystalline hafnia", "design": {"dopant": "Ba", "codopant": "Dy", "share": 25}, "added_cations_1e14_per_cm2": {"Ba": 5.44, "Dy": 1.81}, "method": "Learned potentials made this structure. NEP89 quenched the two films, and PET-MAD relaxed them, and then, with every mass set to 25 u, melted the middle of the stack at 5000 K, held it at 3200 K for 4.5 ps, cooled it to 1400 K in 9 ps and then to 100 K, and relaxed it. r²SCAN in our DFT code at 500 eV (PAW, Γ point, dipole correction) then relaxed it for up to 12 steps, towards 0.12 eV/Å. Atoms tagged 0 stayed where the potentials put them, and those tagged 2 moved as one body. The undoped stacks' and crystalline oxides' values were calculated beforehand in our DFT code, with the same PAW files. A threshold shift is the vacuum step of a blank, which is the same stack with a layer of HfO₂, less this stack's. The learned potential is poor for open 4f shells, so it melted Y in place of Dy, and only the DFT relaxation tells the two apart. There Dy is trivalent, with its 4f electrons held in the core, so their levels are left out of the gap.", "check_against_measurements": "This method missed its check: for six elements, differences between mean shifts were 0.32 V off, where 0.25 was allowed and predicting no change gives 0.44. That supports a large change's direction, and not its size. The other quantities are unchecked. No measured shift was compared for Ba. Measured with Dy alone, in other stacks: about −0.25 V from a 1 nm cap, of which an unknown share reached the interface (Van Elshocht et al., Journal of Vacuum Science and Technology B 27, 209, 2009).", "limits": "There is no silicon channel, gate metal or fixed charge, and the layer was put at the interface by hand. The potentials have no explicit long-range electrostatics. PET-MAD's energies favour large dipoles more than r²SCAN's do, so it probably exaggerates differences between layers. The slab's free faces can set its gap. The melt's height is fixed by an assumed volume for each oxide, which the added thickness mostly repeats.", "note": "This is one small glass. Its step scatters from glass to glass by 0.6 to 1.2 V, depending on the layer, so only the mean of many is a prediction. A state's shares are as our DFT code divides it among the atoms, and another division would give other shares.", "caution": "Some of these results are doubtful; see the notes after them.", "zero_of_the_shifts": "The blank only adds HfO₂ to HfO₂, which should shift nothing, yet its vacuum step lies 0.26 ± 0.05 V from that of the stack with no layer, for an unknown cause. So the zero of these shifts is unsure by about that much, and those from the blank were mostly more negative than the measured ones.", "threshold_shift_of_all_cells_V": {"mean": -1.202, "standard_error": 0.08, "cells": 128, "mean_from_the_stack_with_no_layer": -0.937}, "r2SCAN": {"vacuum_step_hafnia_less_silica_eV": 0.833, "slab_gap_eV": 3.113, "highest_filled_state_shares": {"O": 0.95, "Si": 0.0, "Hf": 0.05, "Ba": 0.0, "Dy": 0.0}, "lowest_empty_state_shares": {"O": 0.68, "Si": 0.28, "Hf": 0.0, "Ba": 0.03, "Dy": 0.0}, "threshold_shift_V": -1.831, "largest_force_left_eV_per_angstrom": 0.105, "dopants": {"Ba": {"effective_coordination_number": 5.17, "oxygen_bond_angstrom": 2.737, "share_of_its_oxygens_on_Si": 0.46, "share_of_its_oxygens_on_Hf": 0.68}, "Dy": {"effective_coordination_number": 5.42, "oxygen_bond_angstrom": 2.237, "share_of_its_oxygens_on_Si": 0.4, "share_of_its_oxygens_on_Hf": 0.7}}, "Si_O_Si_bridges": 40, "oxygens_on_one_Si": 16, "O_O_bonds": 0}, "structure_from_the_learned_potentials": {"cell_angstrom": [10.5, 10.5, 30.0], "elements": "O O Si Si Si Si O Si O O O Si O O O O O O O O Si Si Si Si O O O O O O O Si O O O O O O Si O Si O O O Si Si Si Si O O Si Si Si O O O Si O O O O O O Si Si Si O O O O O O Hf O O O Hf O Hf O O Hf Hf O Hf O O O O Hf O Hf Hf O O O O O O O O O O O O O O O O Hf O O Hf Hf O Hf O O O O Hf Hf Hf O Hf Hf Hf Hf O O O O O O Hf O O O O Hf Hf O O Hf O Ba Dy Ba O O O Ba Ba O O Ba O Dy O Ba O", "tags": "01000011111001110101001001000010001001101101101111101111101100010011000011211122222122212221112211222121211111121222211212121221121122211211212111111111111111111", "positions_angstrom": [[1.488, 1.186, 7.128], [4.183, 1.11, 10.572], [5.208, 3.607, 6.472], [2.001, 6.512, 8.693], [0.108, 1.765, 7.823], [2.524, 10.424, 6.902], [9.011, 3.163, 11.362], [0.1, 1.65, 15.65], [5.928, 1.92, 12.7], [4.661, 10.084, 12.593], [0.514, 0.109, 15.806], [10.142, 4.735, 8.123], [2.964, 9.984, 8.421], [9.771, 0.66, 11.648], [7.546, 8.146, 10.489], [1.117, 2.623, 11.716], [0.076, 7.246, 5.329], [1.116, 2.672, 16.476], [6.92, 10.474, 6.341], [9.991, 4.877, 15.694], [5.449, 0.636, 6.675], [6.545, 5.991, 6.614], [6.974, 7.11, 11.6], [3.738, 6.014, 6.337], [5.057, 3.62, 8.089], [6.747, 3.925, 10.086], [7.717, 6.801, 5.858], [5.443, 2.107, 5.996], [2.614, 6.814, 5.505], [1.752, 9.341, 5.971], [2.595, 6.964, 10.131], [5.653, 4.68, 9.152], [9.348, 0.839, 7.314], [1.266, 7.563, 7.697], [6.731, 0.155, 10.916], [9.539, 5.99, 7.302], [3.376, 6.123, 7.922], [5.418, 6.963, 11.236], [8.202, 4.366, 10.629], [9.103, 8.836, 6.444], [3.927, 6.318, 11.008], [0.108, 1.79, 9.446], [10.342, 3.314, 7.342], [3.33, 6.176, 12.471], [7.055, 7.588, 14.659], [9.23, 7.217, 6.258], [5.385, 0.788, 11.746], [2.86, 5.614, 17.923], [4.397, 5.036, 10.116], [9.124, 4.66, 9.353], [10.234, 2.065, 11.059], [4.172, 0.146, 9.3], [1.679, 2.266, 13.213], [5.124, 9.219, 9.652], [7.896, 5.712, 11.564], [2.579, 3.33, 14.02], [3.068, 9.876, 12.928], [7.96, 9.428, 8.538], [2.449, 0.853, 13.162], [2.27, 9.021, 11.815], [6.523, 4.466, 6.046], [3.907, 4.44, 5.91], [3.986, 0.092, 6.155], [6.758, 9.414, 9.806], [1.427, 7.761, 6.08], [8.323, 10.082, 7.112], [7.219, 5.981, 14.727], [3.987, 6.354, 18.908], [5.176, 6.732, 6.147], [1.083, 5.178, 8.733], [6.45, 5.825, 8.265], [5.37, 0.556, 8.294], [7.616, 1.348, 20.569], [2.48, 2.651, 20.489], [7.472, 4.224, 22.849], [1.338, 9.311, 18.414], [5.33, 9.107, 16.948], [9.078, 0.031, 20.943], [7.473, 8.005, 24.228], [0.477, 6.758, 22.646], [3.972, 4.23, 22.858], [5.723, 5.341, 23.132], [3.971, 8.008, 24.234], [2.235, 0.079, 21.056], [5.723, 0.097, 23.14], [0.473, 4.229, 22.858], [9.222, 1.459, 24.62], [7.309, 1.412, 18.596], [2.222, 1.464, 24.628], [3.972, 2.76, 24.252], [5.723, 1.461, 24.618], [0.5, 9.802, 20.253], [5.51, 1.992, 17.851], [1.539, 6.458, 18.453], [2.223, 9.156, 24.665], [2.222, 3.909, 24.671], [3.544, 1.332, 18.355], [5.961, 3.484, 16.774], [9.219, 3.904, 24.67], [0.475, 9.483, 22.848], [3.965, 1.511, 22.665], [3.5, 8.335, 17.108], [2.221, 6.714, 24.611], [5.54, 5.311, 21.034], [7.471, 1.506, 22.663], [6.801, 8.511, 18.006], [8.878, 2.823, 20.593], [3.156, 4.089, 18.432], [5.843, 0.311, 21.065], [3.952, 4.361, 20.392], [5.633, 0.489, 16.542], [3.96, 6.759, 22.648], [1.794, 2.382, 18.456], [0.474, 8.006, 24.233], [5.725, 9.152, 24.66], [2.223, 0.102, 23.146], [7.473, 9.479, 22.842], [1.798, 8.101, 20.721], [8.436, 8.303, 15.16], [3.971, 9.484, 22.848], [1.351, 4.639, 15.178], [0.472, 2.759, 24.252], [3.959, 0.932, 20.418], [9.224, 6.709, 24.6], [0.242, 3.331, 20.837], [9.222, 5.34, 23.132], [2.222, 5.346, 23.137], [2.971, 8.244, 19.11], [2.834, 5.467, 16.306], [5.726, 3.906, 24.671], [5.154, 2.662, 19.922], [4.382, 9.543, 19.431], [5.721, 6.712, 24.598], [0.474, 1.511, 22.665], [7.472, 2.757, 24.248], [2.116, 5.203, 21.024], [0.436, 1.185, 19.297], [9.221, 9.15, 24.658], [9.69, 5.209, 21.005], [1.725, 7.304, 13.146], [9.224, 0.096, 23.141], [2.798, 8.915, 14.217], [7.471, 6.753, 22.644], [0.518, 6.572, 20.336], [9.809, 8.101, 19.89], [8.641, 3.805, 17.579], [1.675, 8.856, 16.152], [0.051, 9.068, 10.478], [5.723, 8.261, 15.203], [9.036, 1.741, 16.005], [10.419, 7.646, 12.455], [6.539, 7.757, 20.413], [5.237, 4.074, 14.427], [0.278, 2.141, 14.085], [0.898, 5.367, 13.407], [8.135, 0.482, 13.603], [0.486, 3.891, 18.987], [9.482, 6.383, 14.155], [7.198, 7.867, 13.0], [8.844, 9.873, 17.475], [0.928, 7.2, 15.055]]}, "structure_after_r2SCAN": {"cell_angstrom": [10.5, 10.5, 30.0], "elements": "O O Si Si Si Si O Si O O O Si O O O O O O O O Si Si Si Si O O O O O O O Si O O O O O O Si O Si O O O Si Si Si Si O O Si Si Si O O O Si O O O O O O Si Si Si O O O O O O Hf O O O Hf O Hf O O Hf Hf O Hf O O O O Hf O Hf Hf O O O O O O O O O O O O O O O O Hf O O Hf Hf O Hf O O O O Hf Hf Hf O Hf Hf Hf Hf O O O O O O Hf O O O O Hf Hf O O Hf O Ba Dy Ba O O O Ba Ba O O Ba O Dy O Ba O", "tags": "01000011111001110101001001000010001001101101101111101111101100010011000011211122222122212221112211222121211111121222211212121221121122211211212111111111111111111", "positions_angstrom": [[1.488, 1.186, 7.128], [4.152, 1.047, 10.608], [5.208, 3.607, 6.472], [2.001, 6.512, 8.693], [0.108, 1.765, 7.823], [2.524, 10.424, 6.902], [9.003, 3.14, 11.341], [0.082, 1.308, 15.655], [5.828, 1.743, 12.801], [4.617, 9.862, 12.538], [0.632, -0.168, 15.96], [10.142, 4.735, 8.123], [2.964, 9.984, 8.421], [9.602, 0.566, 11.564], [7.504, 8.1, 10.488], [1.055, 2.411, 11.742], [0.076, 7.246, 5.329], [1.018, 2.419, 16.437], [6.92, 10.474, 6.341], [9.863, 4.583, 15.657], [5.449, 0.636, 6.675], [6.545, 5.991, 6.614], [6.918, 7.076, 11.616], [3.738, 6.014, 6.337], [5.057, 3.62, 8.089], [6.752, 3.91, 10.064], [7.717, 6.801, 5.858], [5.443, 2.107, 5.996], [2.614, 6.814, 5.505], [1.752, 9.341, 5.971], [2.593, 6.919, 10.132], [5.653, 4.68, 9.152], [9.348, 0.839, 7.314], [1.266, 7.563, 7.697], [6.684, 0.095, 10.938], [9.539, 5.99, 7.302], [3.376, 6.123, 7.922], [5.367, 6.916, 11.232], [8.201, 4.352, 10.624], [9.103, 8.836, 6.444], [3.892, 6.244, 11.014], [0.085, 1.776, 9.436], [10.342, 3.314, 7.342], [3.276, 5.996, 12.451], [6.961, 7.364, 14.638], [9.23, 7.217, 6.258], [5.318, 0.645, 11.793], [2.866, 5.082, 17.904], [4.38, 4.991, 10.097], [9.125, 4.682, 9.353], [10.154, 1.963, 11.049], [4.172, 0.146, 9.3], [1.602, 1.985, 13.222], [5.119, 9.194, 9.602], [7.869, 5.696, 11.543], [2.43, 3.083, 14.047], [3.038, 9.636, 12.937], [7.96, 9.428, 8.538], [2.461, 0.631, 13.141], [2.188, 8.808, 11.845], [6.523, 4.466, 6.046], [3.907, 4.44, 5.91], [3.986, 0.092, 6.155], [6.746, 9.385, 9.809], [1.427, 7.761, 6.08], [8.323, 10.082, 7.112], [7.124, 5.755, 14.508], [3.978, 5.773, 18.931], [5.176, 6.732, 6.147], [1.083, 5.178, 8.733], [6.45, 5.825, 8.265], [5.37, 0.556, 8.294], [7.594, 0.805, 20.551], [2.411, 2.086, 20.409], [7.432, 3.644, 22.808], [1.354, 8.752, 18.41], [5.299, 8.676, 17.15], [9.028, -0.547, 20.883], [7.432, 7.425, 24.187], [0.437, 6.178, 22.606], [3.932, 3.649, 22.818], [5.682, 4.76, 23.091], [3.93, 7.428, 24.193], [2.229, -0.5, 20.992], [5.682, -0.484, 23.1], [0.432, 3.648, 22.817], [9.182, 0.879, 24.58], [7.284, 1.031, 18.583], [2.181, 0.884, 24.587], [3.932, 2.18, 24.211], [5.682, 0.881, 24.577], [0.469, 9.243, 20.221], [5.473, 1.569, 17.832], [1.538, 5.907, 18.43], [2.182, 8.576, 24.624], [2.182, 3.328, 24.63], [3.501, 0.805, 18.283], [5.936, 3.066, 16.758], [9.178, 3.324, 24.629], [0.435, 8.902, 22.807], [3.924, 0.93, 22.624], [3.503, 7.744, 17.116], [2.18, 6.133, 24.571], [5.53, 4.753, 20.986], [7.43, 0.926, 22.622], [6.864, 8.019, 18.016], [8.89, 2.239, 20.625], [3.124, 3.54, 18.366], [5.796, -0.236, 21.007], [3.924, 3.854, 20.356], [5.661, 0.019, 16.598], [3.92, 6.178, 22.607], [1.74, 1.847, 18.391], [0.434, 7.426, 24.192], [5.684, 8.572, 24.619], [2.182, -0.478, 23.105], [7.432, 8.899, 22.801], [1.769, 7.532, 20.709], [8.377, 7.991, 15.17], [3.93, 8.903, 22.808], [1.246, 4.404, 15.195], [0.432, 2.179, 24.212], [3.916, 0.399, 20.36], [9.183, 6.129, 24.559], [0.252, 2.772, 20.828], [9.182, 4.76, 23.091], [2.182, 4.766, 23.096], [2.958, 7.672, 19.118], [2.872, 5.011, 16.279], [5.685, 3.326, 24.63], [5.078, 2.144, 19.892], [4.407, 9.0, 19.272], [5.68, 6.132, 24.558], [0.434, 0.931, 22.625], [7.432, 2.177, 24.208], [2.055, 4.618, 20.988], [0.398, 0.6, 19.204], [9.181, 8.569, 24.617], [9.645, 4.657, 20.963], [1.649, 7.064, 13.181], [9.183, -0.484, 23.1], [2.776, 8.673, 14.223], [7.43, 6.172, 22.604], [0.486, 6.007, 20.32], [9.789, 7.541, 19.846], [8.61, 3.389, 17.659], [1.744, 8.509, 16.206], [-0.054, 8.926, 10.582], [5.64, 7.913, 15.309], [9.006, 1.335, 15.977], [10.341, 7.466, 12.539], [6.652, 7.234, 20.417], [5.073, 3.931, 14.539], [0.205, 1.695, 14.055], [0.824, 5.138, 13.398], [7.999, 0.318, 13.679], [0.436, 3.339, 18.97], [9.387, 6.129, 14.178], [7.073, 7.846, 13.011], [8.833, 9.48, 17.449], [0.919, 6.866, 15.114]]}, "notes_on_the_results": {"known_limit": "Where our DFT code holds a lanthanide's 4f shell in the core, it uses pslibrary's PAW files with an added f projector. That projector was set by agreement with VASP, so a repeat in VASP isn't wholly independent. "}, "run_times": ["melt and quench of 2 cells with the learned potential PET-MAD, 64 runs (161 atoms): 2,192 to 5,043 s each on 4 vCPUs (AMD EPYC, Intel Xeon).", "r²SCAN relaxation in our DFT code, 128 runs (161 atoms): 113 to 1,314 s each on 16 vCPUs (AMD EPYC, Intel Xeon).", "HSE06 single point in our DFT code, 4 runs (161 atoms): 537 to 1,134 s each on 16 vCPUs (AMD EPYC, Intel Xeon)."]}